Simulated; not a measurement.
{"formula": "InSb2Se4Br", "space_group": "C2/m", "property": "relaxed structure and ground state", "method": {"name": "optB88-vdW", "program": "VASP 6.6.1", "in_general": "The crystal is relaxed with density functional theory in VASP, a plane-wave PAW code, using optB88-vdW, a nonlocal van der Waals functional, with spin. DFT starts from a learned potential's guess (PET-MAD or PET-OMat) where that lies near the starting structure, and from the starting structure too where the guess goes far. A few collinear magnetic orders are tried wherever a moment survives, and the relaxation keeps the starting symmetry unless such an order lowers it. All this is at 0 K, for perfectly ordered crystals, without zero-point energy, spin–orbit coupling or a Hubbard U. VASP gives the energies, forces and stresses, and our own optimiser moves the atoms and the cell, with the stress corrected for the finite cutoff."}, "structure": {"cell": {"a": 21.047, "b": 4.066, "c": 12.081, "beta": 118.62}, "sites": [["In", "4i", 0.1625, 0, 0.4372], ["Sb", "4i", 0.2037, 0, 0.0945], ["Sb", "4i", 0.4517, 0, 0.2241], ["Se", "4i", 0.0373, 0, 0.2127], ["Se", "4i", 0.1786, 0, 0.8564], ["Se", "4i", 0.2863, 0, 0.6564], ["Se", "4i", 0.4017, 0, 0.9749], ["Br", "4i", 0.3978, 0, 0.4683]], "relaxed_in": "optB88-vdW", "starting_structure": "a measured one from the Crystallography Open Database", "before_relaxation": {"space_group": "C2/m", "cell": {"a": 20.772, "b": 4.002, "c": 11.939, "beta": 118.14}, "sites": [["In", "4i", 0.1627, 0, 0.44], ["Sb", "4i", 0.2023, 0, 0.092], ["Sb", "4i", 0.4529, 0, 0.2226], ["Se", "4i", 0.0384, 0, 0.2147], ["Se", "4i", 0.1798, 0, 0.859], ["Se", "4i", 0.2879, 0, 0.6554], ["Se", "4i", 0.4028, 0, 0.9772], ["Br", "4i", 0.3956, 0, 0.4654]]}}, "values": {"volume_Å3_per_atom": 28.36, "density_g_per_cm3": 5.52, "formation_energy_eV_per_atom": -0.423, "band_gap_eV": 0.97, "least_direct_gap_eV": 1.06, "magnetic_order": "none"}, "measured": ["Measured at an unlisted temperature: a = 20.772 Å, b = 4.002 Å, c = 11.939 Å and β = 118.14° (Wang and Hwu, Chemistry of Materials, 2007; COD 4001461). The relaxed volume is 3.7% larger. In the measured cell, the relaxed fractional coordinates put every atom within 0.05 Å of its measured place."], "notes_on_the_results": {"notes": ["Relaxed InSb₂Se₄Br: space group C2/m, 16 atoms in the primitive cell, 28.36 Å³ per atom, 5.52 g/cm³", "Neighbours: In has 4 Se (1 at 2.68, 1 at 2.73 and 2 at 2.78 Å) and 2 Br at 2.90 Å [InSe₄Br₂ octahedron]. Sb1 has 5 Se (1 at 2.66, 2 at 2.82 and 2 at 3.03 Å) [SbSe₅ square pyramid; 2 more Se at 3.55 Å]. Sb2 has 5 Se (1 at 2.67, 2 at 2.76 and 2 at 3.17 Å). Se1 has 1 In at 2.73 Å and 2 Sb at 2.76 Å. Se2 has 5 Sb (1 at 2.66, 2 at 3.03 and 2 at 3.17 Å). Se3 has 3 In (1 at 2.68 and 2 at 2.78 Å). Se4 has 3 Sb (1 at 2.67 and 2 at 2.82 Å). Br has 2 In at 2.90 Å (89° apart). The shortest Sb–Br distance is 3.55 Å and In–In 3.83 Å.", "The strongest bonds, judged by their lengths, form layers, and the shortest contact between those is Se–Se at 3.43 Å.", "Formation energy: −0.423 eV per atom, from tetragonal In (space group I4/mmm), rhombohedral Sb (space group R-3m), trigonal Se (space group P3_121) and solid Br₂ (space group Cmce).", "Magnetism: no moments survive from a start with parallel spins.", "Band gap (optB88-vdW): 0.97 eV, indirect, from a point near k = (0.33, 0, 0.11) to a point near k = (0.59, 0, −0.5). At their nearest, the two edges' k-points lie 0.28 Å⁻¹ apart. The least direct gap is 1.06 eV, at a point near k = (0.53, 0, −0.53). Here k is in the reciprocal axes of the conventional cell."]}, "run_times": {"this_calculation": ["VASP, optB88-vdW single point (16 atoms, 15 k-points, spin-polarised, light settings): 90 s on 32 vCPUs (AMD EPYC).", "The learned potential PET-OMat, finite-difference Hessian to precondition DFT's relaxation, 2 runs (16 atoms): 11 s each on 4 vCPUs (AMD EPYC).", "VASP, optB88-vdW relaxation, 2 runs (16 atoms): 4.2 min (48 k-points, 3 steps) and 5.5 min (15 k-points, 7 steps) on 32 vCPUs (AMD EPYC).", "VASP, optB88-vdW single point with band energies (16 atoms, 24 k-points, bands at 144 k-points): 10 min on 32 vCPUs (AMD EPYC).", "Together these used 12 vCPU-hours."]}}